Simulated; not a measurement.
{"formula": "CaScO(BO3)", "space_group": "Pnma", "property": "Bader charges", "method": {"name": "r²SCAN, with Bader's analysis of the density", "program": "our DFT code", "known_error": "In our tests on over 100 crystals, our DFT code's and VASP's mean charges of an element differed by 0.01 e in the median, and by about 0.3 e at most, in perchlorates, where our DFT code's match a calculation with all the electrons."}, "notes": ["Sites are numbered by element in the order of the structure's list, and are given only where an element's atoms differ by 0.05 e or more.", "A Bader charge is not an oxidation state: in a salt it's usually smaller, and in an alloy it also counts how the atoms share the space.", "Our own script averages the atoms' charges, and gives any maximum of the density on a bond between two like atoms of a non-metal or metalloid to those atoms.", "The remaining notes are on the crystal's structure and ground state.", "The gap in r²SCAN is typically 20 to 30% too narrow, by our tests."], "values": {"mean_charges_e": {"Ca": 1.62, "Sc": 2.11, "B": 2.41, "O": -1.54}, "charges_of_unlike_sites_e": {"O1": -1.37, "O2": -1.61, "O3": -1.58, "O4": -1.58}, "mean_basin_volumes_Å3": {"Ca": 11.5, "Sc": 8.6, "B": 1.6, "O": 14.8}}, "structure": {"cell": {"a": 10.273, "b": 3.349, "c": 9.386}, "sites": [["Ca", "4c", 0.089, 0.25, 0.1563], ["Sc", "4c", 0.1085, 0.25, 0.5733], ["B", "4c", 0.1967, 0.25, 0.8649], ["O", "4c", 0.0028, 0.25, 0.3839], ["O", "4c", 0.0636, 0.25, 0.8751], ["O", "4c", 0.2577, 0.25, 0.7339], ["O", "4c", 0.2682, 0.25, 0.9897]], "relaxed_in": "r²SCAN", "starting_structure": "a measured one from the Crystallography Open Database"}, "ground_state": {"method": "r²SCAN", "program": "our DFT code", "energy_above_hull_meV_per_atom": 0, "magnetic_order": "none"}, "run_times": {"this_property": ["Our DFT code, r²SCAN single point with Bader charges (28 atoms, 126 k-points): 8 s on 16 vCPUs (AMD EPYC)."]}}